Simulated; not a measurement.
{"formula": "ZrCo", "space_group": "Pm-3m", "property": "relaxed structure and ground state", "method": {"name": "LAK", "program": "VASP 6.6.1", "in_general": "The crystal is relaxed with density functional theory in VASP, a plane-wave PAW code, using LAK, a meta-GGA functional, with spin. DFT starts from a learned potential's guess (PET-MAD or PET-OMat) where that lies near the starting structure, and from the starting structure too where the guess goes far. A few collinear magnetic orders are tried wherever a moment survives, and the relaxation keeps the starting symmetry unless such an order lowers it. All this is at 0 K, for perfectly ordered crystals, without zero-point energy, spin–orbit coupling, a Hubbard U or long-range dispersion forces. VASP gives the energies, forces and stresses, and our own optimiser moves the atoms and the cell, with the stress corrected for the finite cutoff."}, "values": {"volume_Å3_per_atom": 17.68, "density_g_per_cm3": 7.05, "formation_energy_eV_per_atom": -0.281, "band_gap_eV": 0.0, "magnetic_order": "ferromagnetic", "net_spin_moment_μB_per_formula_unit": 0.95, "largest_atomic_spin_moment_μB": 1.74}, "structure": {"cell": {"a": 3.282}, "sites": [["Zr", "1a", 0, 0, 0], ["Co", "1b", 0.5, 0.5, 0.5]], "relaxed_in": "LAK", "starting_structure": "a measured one from the Crystallography Open Database", "before_relaxation": {"space_group": "Pm-3m", "cell": {"a": 3.194}, "sites": [["Zr", "1a", 0, 0, 0], ["Co", "1b", 0.5, 0.5, 0.5]]}}, "measured": ["Measured at an unlisted temperature: a = 3.194 Å (Vestnik Moskovskogo Universiteta, Khimiya 23, 35, 1968; COD 1524036). The relaxed volume is 8.5% larger."], "notes_on_the_results": {"notes": ["Relaxed ZrCo: space group Pm-3m, 2 atoms in the primitive cell, 17.68 Å³ per atom, 7.05 g/cm³", "Neighbours: Zr has 8 Co at 2.84 Å and 6 Zr at 3.28 Å. Co has 8 Zr at 2.84 Å and 6 Co at 3.28 Å.", "Formation energy: −0.281 eV per atom, from hcp Zr (space group P6_3/mmc) and ferromagnetic fcc Co (space group Fm-3m; LAK puts this form 66 meV per atom lower than hcp Co).", "Magnetism: ferromagnetic, with a net moment of 0.95 μB per formula unit (μ₀M = 0.312 T). The moments within atomic spheres, whose radii are about 0.4 of each atom's shortest bond and so grow with it, are Zr −0.36, Co 1.74 μB. The opposed moments on Zr are too small to count in the order's name, and over 0.5 μB they would make it ferrimagnetic.", "This is the lowest state found from seven collinear starts. On the structure relaxed from parallel spins, rougher runs with fewer k-points give the states these energies in meV per Co, by the share of Co–Co pairs that are opposed: parallel, 0; 1/6 at 3.28 Å, +25; 1/3 at 3.28 Å, +94; 2/3 at 3.28 Å, +140; all at 3.28 Å, +189. With each relaxed and with the full k-points, the best other state lies 17.2 meV per Co higher. The best other state turns over less often than the simplest orders do, as with two layers up and two down, or unevenly, as with one spin in four. The lowest of those simplest orders lies at +92 meV per Co with the full k-points. The list leaves out the state without moments, which lies at +751.", "Band gap (LAK): none, so it is a metal. The density of states at the Fermi level, averaged over about 0.1 eV, is 0.42 per eV per atom. Its spin polarisation is 55%, in favour of the majority spin."]}, "run_times": {"this_calculation": ["The learned potential PET-OMat, first guess at the structure, which DFT may not use (2 atoms): 5 s on 4 vCPUs (AMD EPYC).", "VASP, LAK single point, 8 runs (light settings): from 50 s (2 atoms, 1,024 k-points, spin-polarised) to 15 min (8 atoms, 256 k-points, spin-polarised) on 4 vCPUs (AMD EPYC), summing to 25 min.", "VASP, LAK single point (8 atoms, 864 k-points, spin-polarised): 24 min on 16 vCPUs (AMD EPYC).", "The learned potential PET-OMat, finite-difference Hessian to precondition DFT's relaxation, 6 runs: from 4 s (2 atoms) to 7 s (8 atoms) on 4 vCPUs, summing to 32 s.", "VASP, LAK relaxation (2 atoms, 1,458 k-points, spin-polarised, 4 steps): 7.7 min on 4 vCPUs (AMD EPYC).", "VASP, LAK relaxation, 5 runs (spin-polarised): from 2.4 min (4 atoms, 294 k-points, 3 steps) to 36 min (8 atoms, 864 k-points, 3 steps) on 16 vCPUs, summing to 75 min.", "VASP, LAK single point with band energies (2 atoms, 3,456 k-points, bands at 140 k-points, spin-polarised): 4.9 min on 4 vCPUs (AMD EPYC).", "Together these used 29 vCPU-hours."]}}